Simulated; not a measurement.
{"material": "amorphous SiO₂/largely crystalline HfO₂ with an oxide layer of Tb", "family": "dipole layers between amorphous silica and largely crystalline hafnia", "design": {"dopant": "Tb", "codopant": null, "share": 50}, "added_cations_1e14_per_cm2": {"Tb": 7.26}, "method": "Learned potentials made this structure. NEP89 quenched the two films, and PET-MAD relaxed them, and then, with every mass set to 25 u, melted the middle of the stack at 5000 K, held it at 3200 K for 4.5 ps, cooled it to 1400 K in 9 ps and then to 100 K, and relaxed it. r²SCAN in our DFT code at 500 eV (PAW, Γ point, dipole correction) then relaxed it for up to 12 steps, towards 0.12 eV/Å. Atoms tagged 0 stayed where the potentials put them, and those tagged 2 moved as one body. The undoped stacks' and crystalline oxides' values were calculated beforehand in our DFT code, with the same PAW files. A threshold shift is the vacuum step of a blank, which is the same stack with a layer of HfO₂, less this stack's. The learned potential is poor for open 4f shells, so it melted Y in place of Tb, and only the DFT relaxation tells the two apart. There Tb is trivalent, with its 4f electrons held in the core, so their levels are left out of the gap.", "check_against_measurements": "This method missed its check: for six elements, differences between mean shifts were 0.32 V off, where 0.25 was allowed and predicting no change gives 0.44. That supports a large change's direction, and not its size. The other quantities are unchecked. No measured shift was compared for Tb.", "limits": "There is no silicon channel, gate metal or fixed charge, and the layer was put at the interface by hand. The potentials have no explicit long-range electrostatics. PET-MAD's energies favour large dipoles more than r²SCAN's do, so it probably exaggerates differences between layers. The slab's free faces can set its gap. The melt's height is fixed by an assumed volume for each oxide, which the added thickness mostly repeats.", "note": "This is one small glass. Its step scatters from glass to glass by 0.6 to 1.2 V, depending on the layer, so only the mean of many is a prediction. A state's shares are as our DFT code divides it among the atoms, and another division would give other shares.", "caution": "Some of these results are doubtful; see the notes after them.", "zero_of_the_shifts": "The blank only adds HfO₂ to HfO₂, which should shift nothing, yet its vacuum step lies 0.26 ± 0.05 V from that of the stack with no layer, for an unknown cause. So the zero of these shifts is unsure by about that much, and those from the blank were mostly more negative than the measured ones.", "threshold_shift_of_all_cells_V": {"mean": -0.387, "standard_error": 0.08, "cells": 128, "mean_from_the_stack_with_no_layer": -0.123}, "r2SCAN": {"vacuum_step_hafnia_less_silica_eV": -0.835, "slab_gap_eV": 4.408, "highest_filled_state_shares": {"Si": 0.0, "O": 0.95, "Hf": 0.05, "Tb": 0.0}, "lowest_empty_state_shares": {"Si": 0.01, "O": 0.47, "Hf": 0.48, "Tb": 0.04}, "threshold_shift_V": -0.016, "largest_force_left_eV_per_angstrom": 0.077, "dopants": {"Tb": {"effective_coordination_number": 5.69, "oxygen_bond_angstrom": 2.301, "share_of_its_oxygens_on_Si": 0.36, "share_of_its_oxygens_on_Hf": 0.79}}, "Si_O_Si_bridges": 42, "oxygens_on_one_Si": 12, "O_O_bonds": 0}, "structure_from_the_learned_potentials": {"cell_angstrom": [10.5, 10.5, 29.0], "elements": "Si O Si O O O O O O Si O O O O Si Si O Si O Si O O O O Si O Si Si O O Si O O Si Si Si O O O Si O Si O O O Si Si Si Si O O O O O O O O O O O Si Si O O Si O O Si O O O O O O O Hf Hf O O Hf O O O Hf O O Hf O Hf O O Hf O Hf O O Hf Hf O O Hf O O Hf O O O O Hf Hf Hf O O O O O Hf O Hf O O O O O O O O Hf Hf O O O Hf Hf Hf O O O O O O Hf Hf O Tb O Tb O Tb Tb O O Tb O O O Tb O Tb Tb O O O O", "tags": "00010100001101010001111001111001111101100101001000011001000111011110001111212111112121212121211111221211212122221112212222211211122122121222122211111111111111111111", "positions_angstrom": [[9.522, 5.212, 6.394], [1.116, 10.161, 7.605], [8.882, 2.516, 6.387], [2.497, 9.783, 11.564], [2.77, 6.05, 5.562], [4.037, 3.593, 19.162], [8.828, 3.955, 5.61], [6.67, 3.954, 8.96], [2.35, 8.626, 5.68], [1.227, 9.735, 6.015], [5.555, 8.572, 13.397], [1.404, 1.488, 19.65], [7.623, 1.512, 6.12], [4.068, 8.161, 10.111], [9.323, 7.994, 6.334], [3.449, 4.422, 9.137], [2.025, 3.406, 5.299], [4.542, 7.228, 8.845], [2.175, 1.933, 7.35], [3.241, 0.62, 10.902], [8.882, 1.177, 10.594], [0.667, 1.241, 9.68], [2.696, 1.99, 11.565], [5.944, 7.46, 8.026], [6.15, 8.318, 6.646], [4.705, 0.319, 11.437], [8.658, 5.861, 11.087], [10.306, 7.973, 9.41], [3.047, 0.508, 9.308], [8.635, 5.38, 7.762], [1.447, 2.0, 5.893], [6.993, 10.024, 10.496], [6.366, 2.12, 10.849], [6.426, 9.78, 14.12], [9.207, 4.874, 15.881], [1.826, 3.395, 11.533], [1.71, 0.561, 5.172], [4.303, 3.091, 9.458], [6.784, 0.425, 13.0], [3.375, 7.465, 6.13], [9.518, 6.581, 5.552], [10.399, 1.412, 11.153], [7.717, 8.217, 6.226], [4.384, 5.718, 9.409], [3.365, 7.484, 7.755], [2.111, 4.739, 6.275], [2.617, 8.294, 10.85], [8.258, 4.146, 8.737], [6.875, 0.624, 7.286], [3.033, 4.495, 7.571], [9.944, 7.774, 7.84], [9.584, 5.778, 17.23], [0.258, 2.977, 11.461], [5.924, 9.937, 6.738], [8.842, 2.826, 7.985], [9.547, 9.285, 9.941], [4.935, 7.755, 5.675], [0.576, 4.932, 6.774], [10.242, 9.147, 5.645], [1.394, 8.082, 9.808], [8.389, 10.372, 9.745], [5.846, 2.663, 9.409], [5.98, 1.523, 8.279], [9.804, 6.76, 10.327], [6.277, 0.613, 11.472], [8.761, 4.469, 10.234], [0.314, 0.542, 12.431], [1.67, 0.915, 8.502], [10.326, 1.927, 6.015], [8.086, 10.448, 8.132], [2.224, 4.298, 10.211], [2.544, 7.322, 12.176], [4.691, 6.362, 20.172], [2.97, 1.551, 14.651], [1.369, 4.728, 23.824], [3.863, 7.335, 13.846], [8.375, 6.173, 22.294], [8.425, 0.565, 20.276], [6.033, 7.01, 17.354], [8.793, 4.642, 18.712], [5.34, 6.169, 14.498], [0.063, 3.775, 19.242], [6.618, 2.337, 21.818], [8.07, 1.497, 17.105], [1.363, 2.284, 23.761], [8.094, 2.753, 19.11], [3.118, 3.58, 23.4], [1.599, 9.246, 19.26], [6.619, 3.587, 23.404], [0.877, 10.329, 15.923], [4.872, 9.978, 23.82], [1.553, 0.272, 17.856], [10.116, 7.58, 21.803], [3.037, 7.715, 19.645], [6.022, 2.358, 17.368], [1.413, 6.588, 20.013], [6.68, 10.036, 19.676], [4.302, 1.558, 16.139], [6.622, 10.307, 22.007], [8.375, 9.985, 23.818], [2.129, 3.528, 18.66], [3.122, 5.051, 22.008], [3.093, 7.549, 17.652], [6.434, 6.88, 19.318], [10.119, 10.306, 21.997], [2.239, 2.231, 17.168], [3.117, 2.33, 21.812], [8.663, 0.587, 15.549], [4.873, 0.921, 22.298], [10.122, 8.834, 23.386], [1.37, 0.918, 22.285], [10.111, 2.334, 21.806], [1.946, 4.856, 17.246], [5.12, 8.73, 19.26], [8.486, 6.074, 20.062], [8.371, 2.292, 23.77], [4.873, 6.169, 22.297], [6.674, 4.836, 18.617], [3.124, 8.832, 23.39], [6.633, 7.585, 21.812], [3.126, 7.578, 21.808], [3.124, 10.303, 22.0], [4.866, 4.73, 23.828], [10.137, 8.383, 17.371], [7.843, 8.408, 19.497], [1.372, 7.537, 23.756], [5.31, 1.073, 20.065], [9.91, 1.882, 19.729], [9.609, 9.279, 15.702], [8.382, 7.541, 23.769], [6.622, 5.057, 22.015], [7.721, 8.843, 14.614], [8.37, 0.925, 22.292], [1.372, 6.164, 22.29], [5.833, 2.871, 19.322], [4.865, 2.287, 23.774], [4.344, 3.578, 15.766], [4.878, 7.538, 23.767], [8.372, 4.735, 23.825], [10.121, 5.051, 22.004], [3.553, 0.104, 17.373], [6.628, 8.835, 23.396], [10.118, 3.581, 23.396], [1.373, 9.978, 23.811], [2.258, 3.811, 15.187], [6.983, 10.451, 17.801], [0.729, 6.158, 13.233], [7.87, 5.462, 15.187], [7.247, 6.845, 13.51], [1.82, 10.381, 13.94], [0.069, 4.836, 15.021], [9.925, 0.953, 17.95], [10.056, 8.018, 19.569], [0.168, 7.966, 14.581], [7.216, 6.506, 11.337], [3.268, 8.774, 14.967], [4.795, 8.817, 16.935], [9.21, 5.769, 12.626], [1.317, 6.855, 16.54], [5.919, 5.02, 16.343], [2.466, 6.121, 14.75], [2.002, 4.249, 12.885], [5.567, 0.014, 15.335], [8.662, 3.527, 16.657]]}, "structure_after_r2SCAN": {"cell_angstrom": [10.5, 10.5, 29.0], "elements": "Si O Si O O O O O O Si O O O O Si Si O Si O Si O O O O Si O Si Si O O Si O O Si Si Si O O O Si O Si O O O Si Si Si Si O O O O O O O O O O O Si Si O O Si O O Si O O O O O O O Hf Hf O O Hf O O O Hf O O Hf O Hf O O Hf O Hf O O Hf Hf O O Hf O O Hf O O O O Hf Hf Hf O O O O O Hf O Hf O O O O O O O O Hf Hf O O O Hf Hf Hf O O O O O O Hf Hf O Tb O Tb O Tb Tb O O Tb O O O Tb O Tb Tb O O O O", "tags": "00010100001101010001111001111001111101100101001000011001000111011110001111212111112121212121211111221211212122221112212222211211122122121222122211111111111111111111", "positions_angstrom": [[9.522, 5.212, 6.394], [1.116, 10.161, 7.605], [8.882, 2.516, 6.387], [2.486, 9.82, 11.494], [2.77, 6.05, 5.562], [3.94, 3.729, 18.898], [8.828, 3.955, 5.61], [6.67, 3.954, 8.96], [2.35, 8.626, 5.68], [1.227, 9.735, 6.015], [5.45, 8.653, 13.244], [1.258, 1.585, 19.443], [7.623, 1.512, 6.12], [4.087, 8.226, 10.057], [9.323, 7.994, 6.334], [3.429, 4.43, 9.129], [2.025, 3.406, 5.299], [4.542, 7.228, 8.845], [2.175, 1.933, 7.35], [3.22, 0.674, 10.872], [8.826, 1.156, 10.539], [0.633, 1.211, 9.651], [2.623, 2.026, 11.509], [5.944, 7.46, 8.026], [6.15, 8.318, 6.646], [4.67, 0.418, 11.444], [8.655, 5.908, 10.991], [10.312, 7.979, 9.404], [3.06, 0.532, 9.279], [8.635, 5.38, 7.762], [1.447, 2.0, 5.893], [6.896, 10.037, 10.419], [6.367, 2.162, 10.823], [6.33, 9.843, 13.977], [9.089, 4.992, 15.663], [1.737, 3.415, 11.446], [1.71, 0.561, 5.172], [4.293, 3.109, 9.453], [6.816, 0.466, 12.898], [3.375, 7.465, 6.13], [9.518, 6.581, 5.552], [10.333, 1.403, 11.1], [7.717, 8.217, 6.226], [4.344, 5.734, 9.44], [3.365, 7.484, 7.755], [2.111, 4.739, 6.275], [2.615, 8.359, 10.742], [8.258, 4.146, 8.737], [6.875, 0.624, 7.286], [3.033, 4.495, 7.571], [9.944, 7.774, 7.84], [9.472, 5.884, 17.015], [0.18, 2.969, 11.384], [5.924, 9.937, 6.738], [8.842, 2.826, 7.985], [9.449, 9.208, 9.979], [4.935, 7.755, 5.675], [0.576, 4.932, 6.774], [10.242, 9.147, 5.645], [1.401, 8.204, 9.693], [8.336, 10.332, 9.738], [5.832, 2.676, 9.389], [5.98, 1.523, 8.279], [9.971, 6.728, 10.376], [6.25, 0.655, 11.408], [8.788, 4.487, 10.206], [0.229, 0.52, 12.36], [1.67, 0.915, 8.502], [10.326, 1.927, 6.015], [8.086, 10.448, 8.132], [2.146, 4.284, 10.113], [2.506, 7.328, 11.996], [4.515, 6.489, 19.872], [2.869, 1.633, 14.479], [1.185, 4.89, 23.512], [3.767, 7.336, 13.673], [8.19, 6.335, 21.981], [8.25, 0.686, 19.965], [5.879, 7.086, 17.087], [8.681, 4.762, 18.485], [5.245, 6.154, 14.213], [-0.063, 3.882, 18.995], [6.433, 2.5, 21.506], [7.951, 1.6, 16.843], [1.178, 2.447, 23.449], [7.967, 2.882, 18.855], [2.934, 3.742, 23.088], [1.424, 9.352, 18.97], [6.435, 3.749, 23.092], [0.778, 10.421, 15.738], [4.688, 10.141, 23.508], [1.444, 0.404, 17.627], [9.932, 7.742, 21.49], [2.88, 7.839, 19.358], [5.927, 2.523, 17.101], [1.244, 6.708, 19.717], [6.501, 10.147, 19.395], [4.199, 1.68, 15.948], [6.438, 10.469, 21.695], [8.191, 10.147, 23.506], [2.012, 3.64, 18.474], [2.938, 5.213, 21.696], [2.952, 7.641, 17.388], [6.277, 6.986, 19.041], [9.934, 10.468, 21.684], [2.129, 2.35, 16.978], [2.933, 2.492, 21.5], [8.55, 0.702, 15.289], [4.688, 1.084, 21.986], [9.938, 8.996, 23.074], [1.186, 1.081, 21.973], [9.926, 2.496, 21.494], [1.81, 4.944, 17.055], [4.943, 8.845, 18.989], [8.338, 6.224, 19.786], [8.186, 2.454, 23.458], [4.688, 6.332, 21.985], [6.557, 4.953, 18.394], [2.939, 8.995, 23.078], [6.448, 7.748, 21.499], [2.941, 7.741, 21.496], [2.94, 10.465, 21.688], [4.682, 4.893, 23.516], [9.952, 8.462, 17.046], [7.663, 8.529, 19.163], [1.187, 7.699, 23.444], [5.146, 1.206, 19.761], [9.763, 1.987, 19.452], [9.506, 9.39, 15.406], [8.197, 7.704, 23.456], [6.437, 5.22, 21.702], [7.597, 8.889, 14.48], [8.186, 1.088, 21.98], [1.187, 6.327, 21.977], [5.729, 3.003, 19.082], [4.681, 2.45, 23.462], [4.207, 3.68, 15.539], [4.693, 7.7, 23.454], [8.187, 4.898, 23.513], [9.936, 5.214, 21.692], [3.433, 0.217, 17.155], [6.443, 8.997, 23.084], [9.933, 3.744, 23.084], [1.189, 10.141, 23.499], [2.108, 3.868, 15.018], [6.808, 10.588, 17.529], [0.62, 6.264, 13.0], [7.756, 5.593, 14.991], [7.128, 6.924, 13.298], [1.797, 10.381, 13.817], [-0.04, 4.979, 14.823], [9.804, 1.067, 17.68], [9.876, 8.148, 19.262], [0.112, 8.12, 14.272], [7.248, 6.646, 11.065], [3.201, 8.799, 14.79], [4.669, 8.917, 16.679], [9.055, 5.776, 12.556], [1.171, 6.936, 16.319], [5.832, 5.047, 16.13], [2.348, 6.192, 14.55], [1.898, 4.316, 12.75], [5.444, 0.124, 15.121], [8.538, 3.637, 16.413]]}, "notes_on_the_results": {"known_limit": "Where our DFT code holds a lanthanide's 4f shell in the core, it uses pslibrary's PAW files with an added f projector. That projector was set by agreement with VASP, so a repeat in VASP isn't wholly independent. "}, "run_times": ["melt and quench of 2 cells with the learned potential PET-MAD, 64 runs (164 atoms): 2,140 to 5,360 s each on 4 vCPUs (AMD EPYC, Intel Xeon).", "r²SCAN relaxation in our DFT code, 128 runs (164 atoms): 125 to 1,209 s each on 16 vCPUs (AMD EPYC, Intel Xeon).", "HSE06 single point in our DFT code, 4 runs (164 atoms): 485 to 1,834 s each on 16 vCPUs (AMD EPYC, Intel Xeon)."]}